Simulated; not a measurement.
{"formula": "MnScGaS4", "space_group": "Pnma", "property": "magnetocrystalline anisotropy and orbital moments", "method": {"name": "r²SCAN with spin–orbit coupling, in the projected form, by second variation, without the spins' canting", "program": "dft", "known_error": "On insulators with first-row d³ or high-spin d⁵ ions in our tests, it missed the measured anisotropy by up to 0.35 meV per magnetic atom. On eight of those in the DFT code, second variation missed by up to 0.13 meV, which was half of that crystal's measured value, and gave the wrong sign for one with a tiny anisotropy. r²SCAN has no unique form for spins that can tilt. On 60 random magnets with small cells, in the DFT code but with older PAW data and coarser k-meshes, the spin–orbit part in its multicollinear form, which we trust less, differed from the projected form's by a median of 21%, and had the other sign for 6."}, "notes": ["The anisotropy is for 0 K, and includes the dipolar energy. We haven't tested the orbital moments against measurements.", "The remaining notes are on the crystal's structure and ground state.", "r²SCAN can choose the wrong magnetic order, or give one to a crystal that really has none."], "caution": "Some of these results are doubtful; see the notes after them.", "structure": {"cell": {"a": 12.832, "b": 7.389, "c": 6.089}, "sites": [["Mn", "4a", 0, 0, 0], ["Sc", "4c", 0.2336, 0.25, 0.5034], ["Ga", "4c", 0.4115, 0.25, 0.9247], ["S", "4c", 0.0706, 0.25, 0.7434], ["S", "4c", 0.4098, 0.25, 0.2905], ["S", "8d", 0.1687, 0.5113, 0.2519]], "relaxed_in": "r²SCAN", "starting_structure": "a calculated one from the Materials Project"}, "values": {"anisotropy_constant_MJ_per_m3": 0.015, "anisotropy_energy_meV_per_magnetic_atom": 0.014, "easy_axis": "c", "hard_axis": "b", "direction_is_clear_of_the_known_error": false, "orbital_moments_μB": {"spins along c": {"Mn": 0.005}, "spins along a": {"Mn": 0.005}}}, "ground_state": {"method": "r²SCAN", "program": "dft", "energy_above_hull_meV_per_atom": 21, "magnetic_order": "antiferromagnetic"}, "notes_on_the_results": {"notes": ["In the calculated order, spins are opposed in all of the Mn–Mn pairs at 3.69 Å. The real crystal's pattern can be another.", "Spin–orbit coupling is added to the collinear state by second variation. In r²SCAN the spin moments within atomic spheres are Mn ±4.33 μB. Without spin–orbit coupling, and on a rough k-mesh, the gap is about 1.3 eV.", "The easiest direction comes out as c. Spins along a cost 0.0136 meV per magnetic atom more, and along b, the hardest, 0.0890. The barrier between the first two is K = 0.0151 MJ/m³. K is less than semilocal functionals usually miss by in an insulator, so which direction is easier isn't settled.", "In meV per magnetic atom, the energy along a less that along c is made of +0.0131 from spin–orbit coupling in second variation and +0.0005 from the dipolar fields between the atoms (without a sample's shape). Half the change in each element's spin–orbit energy is Mn +0.0057, Sc −0.0014, Ga +0.0061, S +0.0028. That splits what two elements cause together equally between them, and would add up to the first part if second order were exact.", "Orbital moments are means over a site's atoms, projected on orthogonalised (Löwdin) atomic orbitals, in second variation, and positive where parallel to the atom's spin.", "The dipolar part is summed over the spin density of the run without spin–orbit coupling. It leaves out each atom's field on itself, taking an atom to be all the points that lie nearest to it. With touching spheres as the atoms, it would be +0.0002 meV per magnetic atom, in place of +0.0005.", "In its projected form, r²SCAN sees the spin density only along the direction that is being tested, so a tilt of the spins away from that direction has no exchange field. Symmetry lets the spins cant when they lie along some of these directions. The projected form leaves out the energy of that canting, which can exceed the whole anisotropy, and reverse its sign. Second variation in the multicollinear form, which includes canting but can also give an ion a false anisotropy, above all one of spin ½, would make the whole energy along a less that along c +0.0199 meV per magnetic atom, in place of +0.0136.", "The finest k-mesh has 144 points, with a smearing of 0.05 eV. The directions are compared by their free energies at that smearing. The PAW data and the cutoff, of 528 eV, are the defaults of the DFT code.", "The remaining notes are on the crystal's structure and ground state.", "Without a U, the gap in r²SCAN of a compound with moments on an open d shell can be several times too narrow."]}, "run_times": {"this_property": ["r²SCAN single point (28 atoms, 18 k-points, spin-polarised): 30 s on 8 vCPUs (Intel Xeon).", "NumPy and SciPy, dipolar sum over the spin density: 29 s on 8 vCPUs (Intel Xeon).", "r²SCAN single point with force-theorem magnetic anisotropy, continued from the converged state, 3 runs (28 atoms, 18 k-points, spin-polarised): from 52 s to 3.8 min (144-point k-mesh for the non-self-consistent bands) on 8 vCPUs (Intel Xeon), summing to 8.0 min.", "Together these used 72 vCPU-minutes."]}}